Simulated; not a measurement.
{"formula": "Ga(IO3)3", "space_group": "P6_3", "property": "point defect", "of": {"defect": "O vacancy", "site": ["O", "6c", 0.0482, 0.2207, 0.8928]}, "method": {"name": "HSE06 supercell at one k-point, with the atoms held where r²SCAN left them after a search in PBEsol, and corrected for its size", "program": "VASP 6.6.1, with our DFT code for the band gap and the permittivities, and pydefect 0.10.1 for the correction", "known_error": "Seven anion vacancies' levels were 0.5 eV from measured ones on average."}, "notes": ["The remaining notes are on the crystal's structure and ground state.", "The gap in r²SCAN is typically 20 to 30% too narrow, by our tests."], "caution": "Some of these results are doubtful; see the notes after them.", "structure": {"cell": {"a": 9.128, "c": 5.308}, "sites": [["Ga", "2b", "1/3", "2/3", 0], ["I", "6c", 0.0226, 0.3364, 0.642], ["O", "6c", 0.0482, 0.2207, 0.8928], ["O", "6c", 0.127, 0.5498, 0.7894], ["O", "6c", 0.1915, 0.7128, 0.2283]], "relaxed_in": "r²SCAN", "starting_structure": "a measured one from the Crystallography Open Database"}, "values": {"host_band_gap_eV": 4.91, "stable_charges": null, "transition_levels": [{"charges": "+2/0", "above_valence_band_eV": 1.67, "below_conduction_band_eV": 3.24}, {"charges": "0/-2", "above_valence_band_eV": null, "below_conduction_band_eV": null}]}, "ground_state": {"method": "r²SCAN", "program": "our DFT code", "energy_above_hull_meV_per_atom": 0, "magnetic_order": "none"}, "notes_on_the_results": {"notes": ["Charges from +2 to −2 were calculated, in a supercell of 78 atoms whose images lie 10.6 Å apart. There, at one mean-value k-point, away from Γ, VASP relaxed eleven defect structures with PBEsol, and then, with r²SCAN, the best at each charge that the defect held. A relaxation stops, often at its first step in the second functional, once it is predicted to gain under 4 meV more in the first or 8 meV in the second, and that gain is counted. One that runs out of steps may have up to 50 meV left. The size correction (after Kumagai and Oba) uses a static permittivity of 6.7 to 8.8 by axis. Of three sites it is on the one that is lowest at a charge of +2, by 0.67 and 0.92 eV in PBEsol. Its other charges were started only there, and on another site its levels may differ.", "VASP then ran HSE06 on five of the defect's structures and on the perfect cell, with the atoms held. Those are the states that were stable in r²SCAN or might become so, and the hybrid hasn't tested any other charge. The valence-band top is the perfect cell's highest level, moved by r²SCAN's step from its k-point to the true top, and the gap of 4.9 eV is HSE06's by our DFT code. These values leave out spin–orbit coupling, which narrows the ground state's gap by 0.06 eV.", "The study in r²SCAN has these doubts. At a charge of −2, but for the move of the conduction-band bottom to HSE06's, electrons are bound hardly more deeply than in the perfect crystal, if at all, and may lie on the host. So that charge isn't counted. Whether a charge more negative than 0 is stable isn't known, since that turns on an energy that this method can't give. The hybrid ran only on its structures, so a level beside a charge of −2 isn't settled here either.", "As the Fermi level rises through the gap, the defect's charge seems to go from +2 to 0, then −2. (+2/0) lies 1.67 eV above the valence-band top and 3.24 eV below the conduction-band bottom. It takes more than one electron at once (negative U), and there the charge +1 lies 0.11 eV higher. (0/−2) isn't settled, and came out 3.90 eV above the valence-band top and 1.00 eV below the conduction-band bottom. It takes more than one electron at once (negative U), and there the charge −1 lies 0.37 eV higher.", "Counting from the valence-band top, the study from r²SCAN's energies, in the same gap, has (+2/0) at 1.72 eV; (0/−2) at 3.87 eV. Not all of that study's levels are settled.", "At a charge of +2, its nearest I (at first 1.79 Å away) moves about 0.6 Å outwards. At a charge of 0, its nearest I (at first 1.79 Å away) moves by under 0.05 Å on average. At a charge of −2, its nearest I (at first 1.79 Å away) moves about 0.1 Å outwards.", "At a charge of +2, HSE06 leaves a force of 1.2 eV/Å, net of any in the perfect cell, on an atom, so that state might gain up to some tenths of an eV by relaxing.", "HSE06 often makes so wide a gap too narrow, by a few tenths of an eV or, in the widest, by over 2 eV, so levels may lie further from one edge or both than is given, and one just inside the true gap may be missed."]}, "run_times": {"this_property": ["Our DFT code, r²SCAN single point (26 atoms, 45 k-points): 16 s on 4 vCPUs (AMD EPYC).", "Our DFT code, HSE06 single point with band energies (26 atoms, 16 k-points, bands at 2 k-points): 63 s on 16 vCPUs (AMD EPYC).", "Our DFT code, r²SCAN single point with band energies (26 atoms, 96 k-points, bands at 4 k-points): 23 s on 4 vCPUs (AMD EPYC).", "Our DFT code, r²SCAN DFPT Γ-point phonons, permittivity and Born charges with their ground state (26 atoms, 45 k-points, further k-points of its own for the field's response): 76 s on 16 vCPUs (AMD EPYC).", "pydefect, finite-size charge corrections, 18 runs: 2 to 3 s each on 4 vCPUs, summing to 43 s.", "Its runs, timed or not, include those on the perfect crystal, and the semilocal search for the defect's structures."]}}